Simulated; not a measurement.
{"formula": "Y6Al3O", "space_group": "Cmc2_1", "property": "relaxed structure and formation energy", "method": {"name": "r²SCAN", "program": "dft", "known_error": "On alloys and other crystals with few anions or none in our tests, it missed measured formation enthalpies by 0.05 eV per atom and volumes by 1.5% on average. Its competing phases and elements may have used any of our builds. Put on one zero, their energies agreed within 0.13 meV per atom in nine of ten, but about one magnetic run in fifty ended in another state."}, "notes": ["A learned potential took the relaxation's first steps, and DFT finished it. No distortion of lower symmetry was looked for, except any that an order of spins or orbitals brings, so the crystal may be unstable against one.", "In our tests the cohesive energies of 22 transition metals missed by 0.4 eV per atom on average, and a compound carries its elements' errors in proportion.", "The states at the Fermi level are averaged over about 0.1 eV.", "A label such as Y1 counts that element's sites, in the structure's order.", "The formation energy is relative to hcp Y (ferromagnetic in r²SCAN, unlike the real metal; the moments lower that metal by about 40 meV per Y atom), fcc Al and O₂ molecules.", "Our list of phases has no other structure of this formula, so none was compared."], "values": {"formation_energy_eV_per_atom": -0.862, "energy_above_hull_meV_per_atom": 85, "cohesive_energy_eV_per_atom": 4.7, "band_gap_eV": 0.0, "states_at_fermi_level_per_eV_per_atom": 0.59, "unenhanced_sommerfeld_coefficient_mJ_per_K2_per_mol_of_atoms": 1.4, "density_g_per_cm3": 4.09, "volume_Å3_per_atom": 25.62, "magnetic_order": "antiferromagnetic", "kind_of_order_is_decided_in_this_method": true, "net_moment_μB_per_formula_unit": 0.0, "dimensions_of_bonding": 3, "is_polar": true, "nearest_neighbours_Å": {"Y–O": 2.18, "Al–Al": 2.66, "Y–Al": 3.09}, "neighbours": {"Y1": "1 O at 2.28 Å, 6 Al (2 at 3.22, 2 at 3.25 and 2 at 3.58 Å) and 5 Y (2 at 3.48, 1 at 3.53 and 2 at 3.64 Å)", "Y2": "1 O at 2.18 Å, 4 Al (3 at 3.12 and 1 at 3.18 Å) and 5 Y (2 at 3.41, 1 at 3.53 and 2 at 3.55 Å)", "Y3": "1 O at 2.20 Å, 3 Al (1 at 3.13, 1 at 3.21 and 1 at 3.53 Å) and 10 Y at 3.55 to 4.03 Å", "Y4": "4 Al (1 at 3.09, 2 at 3.13 and 1 at 3.16 Å) and 7 Y at 3.33 to 3.86 Å", "Al1": "8 Y at 3.12 to 3.53 Å and 2 Al at 3.14 Å", "Al2": "1 Al at 2.66 Å and 7 Y at 3.09 to 3.25 Å", "O": "4 Y (1 at 2.18, 2 at 2.20 and 1 at 2.28 Å) [OY₄ tetrahedron, angles 105 to 117°]"}, "lowest_mixture_of_other_formulas": [{"formula": "Y2Al", "space_group": "Pnma", "share_of_atoms": 0.5, "formation_energy_eV_per_atom": -0.336, "structure_is_from": "the Materials Project"}, {"formula": "Y3Al2", "space_group": "I4/mcm", "share_of_atoms": 0.333, "formation_energy_eV_per_atom": -0.4, "structure_is_by_analogy": true}, {"formula": "Y2O3", "space_group": "Ia-3", "share_of_atoms": 0.167, "formation_energy_eV_per_atom": -3.871, "structure_is_from": "the Materials Project"}], "energy_above_that_mixture_meV_per_atom": 85}, "structure": {"cell": {"a": 11.797, "b": 13.973, "c": 6.217}, "sites": [["Y", "4a", 0, 0.0877, 0], ["Y", "4a", 0, 0.3058, 0.2863], ["Y", "8b", 0.159, 0.2932, 0.802], ["Y", "8b", 0.2256, 0.4574, 0.319], ["Al", "4a", 0, 0.4845, 0.5876], ["Al", "8b", 0.1128, 0.1215, 0.4708], ["O", "4a", 0, 0.2497, 0.9599]], "relaxed_in": "r²SCAN", "before_relaxation": {"source": "a calculated one from the Alexandria database", "space_group": "Cmc2_1", "cell": {"a": 11.798, "b": 13.941, "c": 6.231}, "sites": [["Y", "4a", 0, 0.0865, 0], ["Y", "4a", 0, 0.3065, 0.2851], ["Y", "8b", 0.1589, 0.2939, 0.7956], ["Y", "8b", 0.2254, 0.4576, 0.3172], ["Al", "4a", 0, 0.4846, 0.5852], ["Al", "8b", 0.1132, 0.122, 0.4692], ["O", "4a", 0, 0.2496, 0.9577]]}}, "notes_on_the_results": {"notes": ["The hull is built from a list of measured and predicted phases of these elements, in the same method. Most of those were relaxed by a learned potential and then loosely by DFT, which in a few left the potential's cell as it was. Unlike the crystal, the competing phases and elements weren't searched for opposed orders of spins that no one atom holds, which could lower some of them.", "Each spin is spread over several atoms or lies between them. The spin density's absolute value adds up to 2.03 μB per formula unit, and the moments within atomic spheres, without their signs, to 0.35. The state that counts as parallel spins has a net moment of 0.73 μB per formula unit, though part of that state's own spin density is opposed, so that its absolute value adds up to 1.69. DFT often gives a metal weak moments that the real one lacks, so this one's may not be real."]}, "run_times": {"relaxation_and_ground_state": ["The learned potential PET-MAD, first guess at the structure, which DFT may not use (20 atoms): 13 s on 4 vCPUs (AMD EPYC).", "r²SCAN single point, 11 runs: from 15 s (20 atoms, 64 k-points, light settings) to 6.6 min (20 atoms, 192 k-points, spin-polarised) on 4 vCPUs, summing to 23 min.", "r²SCAN single point (20 atoms, 64 k-points, spin-polarised, light settings): 5 s on one H100 GPU.", "r²SCAN single point, 19 runs (spin-polarised): from 39 s (20 atoms, 48 k-points, light settings) to 12 min (40 atoms, 96 k-points) on 16 vCPUs (Intel Xeon), summing to 61 min.", "r²SCAN relaxation, 3 runs: from 37 s (20 atoms, 192 k-points, 6 steps) to 8.6 min (40 atoms, 96 k-points, spin-polarised, 5 steps) on 16 vCPUs, summing to 11 min.", "r²SCAN relaxation (20 atoms, 80 k-points, 7 steps): 4 s on one H100 GPU.", "r²SCAN single point with band energies (40 atoms, 96 k-points, bands at 74 k-points, spin-polarised): 6.4 min on 16 vCPUs (Intel Xeon).", "Together these used 22 vCPU-hours and 9 s of an H100."]}}